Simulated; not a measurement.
{"formula": "LaSc2Pt4Al", "space_group": "R-3m", "property": "relaxed structure and formation energy", "method": {"name": "r²SCAN", "program": "our DFT code", "known_error": "On alloys and other crystals with few anions or none in our tests, it missed measured formation enthalpies by 0.05 eV per atom and volumes by 1.5% on average. Its competing phases and elements may have used any of our builds. Put on one zero, their energies agreed within 0.13 meV per atom in nine of ten, but about one magnetic run in fifty ended in another state."}, "notes": ["A learned potential took the relaxation's first steps, and DFT finished it. No distortion of lower symmetry was looked for, except any that an order of spins or orbitals brings, so the crystal may be unstable against one.", "The values with spin–orbit coupling rest on a further run, with no atom moved. All the others leave it out. In our tests on six compounds, our DFT code and VASP differed by 0.01 eV per atom on average in the coupling's effect on the formation energy.", "The hull is built from a list of measured and predicted phases of these elements, in the same method. Most of those were relaxed by a learned potential and then loosely by DFT, which in a few left the potential's cell as it was.", "In our tests the cohesive energies of 22 transition metals missed by 0.4 eV per atom on average, and a compound carries its elements' errors in proportion.", "The states at the Fermi level are averaged over about 0.1 eV.", "A label such as Pt1 counts that element's sites, in the structure's order.", "The formation energy is relative to double hcp La, hcp Sc (ferromagnetic in r²SCAN, unlike the real metal; the moments lower that metal by about 40 meV per Sc atom), fcc Pt and fcc Al.", "Our list of phases has no other structure of this formula, so none was compared."], "caution": "Some of these results are doubtful; see the notes after them.", "structure": {"cell": {"a": 4.504, "c": 26.395}, "sites": [["La", "3a", 0, 0, 0], ["Sc", "6c", 0, 0, 0.2372], ["Pt", "6c", 0, 0, 0.1352], ["Pt", "6c", 0, 0, 0.4027], ["Al", "3b", 0, 0, 0.5]], "relaxed_in": "r²SCAN", "before_relaxation": {"source": "a calculated one from the Alexandria database", "space_group": "R-3m", "cell": {"a": 4.528, "c": 26.334}, "sites": [["La", "3a", 0, 0, 0], ["Sc", "6c", 0, 0, 0.2381], ["Pt", "6c", 0, 0, 0.1348], ["Pt", "6c", 0, 0, 0.4014], ["Al", "3b", 0, 0, 0.5]]}}, "values": {"formation_energy_eV_per_atom": -1.226, "energy_above_hull_meV_per_atom": 53, "cohesive_energy_eV_per_atom": 6.01, "band_gap_eV": 0.0, "states_at_fermi_level_per_eV_per_atom": 0.75, "unenhanced_sommerfeld_coefficient_mJ_per_K2_per_mol_of_atoms": 1.76, "density_g_per_cm3": 11.13, "volume_Å3_per_atom": 19.32, "magnetic_order": "none", "formation_energy_with_spin_orbit_eV_per_atom": -1.203, "band_gap_with_spin_orbit_eV": 0.0, "states_at_fermi_level_with_spin_orbit_per_eV_per_atom": 0.49, "dimensions_of_bonding": 3, "is_polar": false, "nearest_neighbours_Å": {"Pt–Al": 2.57, "Sc–Pt": 2.69, "La–Pt": 3.18}, "neighbours": {"La": "8 Pt (6 at 3.18 and 2 at 3.57 Å) and 6 Sc at 3.63 Å", "Sc": "7 Pt (1 at 2.69, 3 at 2.70 and 3 at 2.80 Å), 3 Al at 3.20 Å and 3 La at 3.63 Å", "Pt1": "4 Sc (1 at 2.69 and 3 at 2.80 Å), 3 Al at 2.73 Å, 6 Pt (3 at 3.09 and 3 at 3.13 Å) and 1 La at 3.57 Å", "Pt2": "1 Al at 2.57 Å, 3 Sc at 2.70 Å, 3 Pt at 3.13 Å and 3 La at 3.18 Å", "Al": "8 Pt (2 at 2.57 and 6 at 2.73 Å) and 6 Sc at 3.20 Å"}, "lowest_mixture_of_other_formulas": [{"formula": "ScPt", "space_group": "Cmcm", "share_of_atoms": 0.375, "formation_energy_eV_per_atom": -1.32, "structure_is_from": "OQMD"}, {"formula": "ScPt3Al2", "space_group": "P6_3/mmc", "share_of_atoms": 0.375, "formation_energy_eV_per_atom": -1.243, "structure_is_by_analogy": true}, {"formula": "LaPt", "space_group": "Cmcm", "share_of_atoms": 0.25, "formation_energy_eV_per_atom": -1.273, "structure_is_from": "the Materials Project"}], "energy_above_that_mixture_meV_per_atom": 53}, "notes_on_the_results": {"notes": ["The ScPt in the mixture lies 15 meV per atom below a measured form, which is in space group Pm-3m (COD 1523662).", "No lower state came from starting with parallel or opposed spins.", "Spin–orbit coupling's change in the states at the Fermi level is so large that it may come from a sharp peak in the density of states, and is then unreliable."]}, "run_times": {"relaxation_and_ground_state": ["The learned potential PET-MAD, first guess at the structure, which DFT may not use (8 atoms): 10 s on 4 vCPUs (AMD EPYC).", "Our DFT code, r²SCAN single point, 15 runs (8 atoms): from 9 s (256 k-points, light settings) to 23 s (256 k-points, spin-polarised, light settings) on 4 vCPUs (AMD EPYC), summing to 4.1 min.", "Our DFT code, r²SCAN single point, 4 runs (16 atoms, 128 k-points, spin-polarised, light settings): 12 to 19 s each on 16 vCPUs (AMD EPYC), summing to 61 s.", "Our DFT code, r²SCAN relaxation (8 atoms, 338 k-points, 6 steps): 12 s on 16 vCPUs (AMD EPYC).", "Our DFT code, r²SCAN single point with band energies (8 atoms, 338 k-points, bands at 156 k-points): 11 s on 16 vCPUs (AMD EPYC).", "Our DFT code, r²SCAN single point with density of states (8 atoms, 196 k-points, 1,568-point k-mesh for the density of states): 14 s on 16 vCPUs (AMD EPYC).", "Our DFT code, r²SCAN+SOC single point with density of states (8 atoms, 196 k-points, 1,568-point k-mesh for the density of states): 23 s on 16 vCPUs (AMD EPYC).", "Together these used 49 vCPU-minutes."]}}